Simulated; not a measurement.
{"formula": "CaIrPt", "space_group": "Imma", "property": "plasma frequency and Fermi velocity", "method": {"name": "r²SCAN", "program": "The DFT code and BoltzTraP2 26.3.1", "known_error": "In our tests on 28 metals, its plasma frequencies missed the measured ones by 13% in the median and were mostly too high, most of all in the magnets Fe and FeSn, at 1.7 and 2.6 times the measured."}, "notes": ["BoltzTraP2 interpolated the bands from 749 irreducible k-points. The sums over the Fermi surface are at 300 K, without spin–orbit coupling. The plasma frequency is Drude's, unscreened. All electrons are taken to have one mean free path λ, which isn't calculated. Correlations that make electrons heavier are left out.", "These are the figures of the magnetic order that is given, and can change much with that order."], "caution": "The crystal's structure or ground state is in some doubt; see the notes after the results.", "values": {"plasma_frequency_eV": 4.22, "rms_fermi_velocity_1e5_m_per_s": 5.04, "resistivity_times_mean_free_path_1e-16_ohm_m2": 15.5, "lowest_plasma_frequency_eV": 3.8, "highest_plasma_frequency_eV": 4.84, "resistivity_times_mean_free_path_along_best_axis_1e-16_ohm_m2": 12.0, "resistivity_times_mean_free_path_along_worst_axis_1e-16_ohm_m2": 19.1, "spin_polarisation_of_current_percent": -1}, "structure": {"cell": {"a": 5.264, "b": 5.384, "c": 7.692}, "sites": [["Ca", "4e", 0, 0.25, 0.6221], ["Ir", "4c", 0.25, 0.25, 0.25], ["Pt", "4a", 0, 0, 0]], "relaxed_in": "r²SCAN", "starting_structure": "a calculated one from the Alexandria database"}, "ground_state": {"method": "r²SCAN", "program": "dft", "energy_above_hull_meV_per_atom": 10, "magnetic_order": "ferromagnetic", "kind_of_order_is_decided_in_this_method": false}, "notes_on_the_results": {"notes": ["The plasma frequency is 4.84 eV along a, 3.93 along b and 3.80 along c, with a root mean square of 4.22.", "The resistivity times λ is 12.0 × 10⁻¹⁶ Ω m² along a, 17.4 along b and 19.1 along c, with a harmonic mean of 15.5.", "The mean plasma frequency is 2.97 eV for the majority spin and 2.99 eV for the minority spin, which add in squares. In these sums the two spins have 0.24 and 0.25 states per eV and atom, with root-mean-square velocities of 5.08 and 5.00 × 10⁵ m/s. With one relaxation time, the current's spin polarisation is 1%, in favour of the minority spin.", "The remaining notes are on the crystal's structure and ground state.", "The magnetic order is undecided, since the lowest states are too close to rank with confidence. DFT often gives a metal weak moments that the real one lacks, so this one's may not be real.", "The moments vanish in a run with spin–orbit coupling, so the magnetic order that is given may exist only without it."]}, "run_times": {"this_property": ["r²SCAN single point with band energies, 5 runs (6 atoms, 10×10×10 k-mesh, spin-polarised): from 16 s (bands at 125 k-points) to 25 s (bands at 749 k-points) on 16 vCPUs (AMD EPYC), summing to 1.7 min.", "BoltzTraP2, band interpolation and Boltzmann transport, 3 runs (6 atoms, 14 bands): from 11 s (125 irreducible k-points) to 18 s (749 irreducible k-points) on 4 vCPUs (AMD EPYC), summing to 42 s.", "Together these used 29 vCPU-minutes."]}}